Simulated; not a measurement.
{"series": "Core levels of the products of the adsorption of H2S and the thiols, RSH, on bare Ru(0001)", "what_changes": "the group R", "about": "These values are gathered from the members' own records, and the series may have further members that aren't given here. A pair of members is compared in the methods that have both. The methods disagree on it if two put it in opposite orders, each by more than any stated margin, and it's otherwise too close to tell if one is within that margin. Signs are counted likewise. A percentage is null where the mean size is within the margin. Agreement between methods doesn't show that they're right.", "quantities": [{"quantity": "S 2p3/2 binding energy from the Fermi level, in eV", "methods_and_checks": ["Plane-wave PAW DFT in VASP 6.6.1, as the difference of total energies with and without a core hole, corrected on a surface for the hole's periodic images. Each functional takes the same structure, which r²SCAN+rVV10 in our DFT code relaxed, mostly from a learned potential's proposal. Each element's binding energies are tied to one measured line, so the functionals' agreement on their size shows little, and it's their changes between members that test them. The runs have a frozen core, and on our test molecules r²SCAN's 2p shifts of Al, Si, P and S were on average 6 to 7% larger than all-electron PySCF's, by up to 0.6 eV, and some metals' were off by as large a share or more. A small shift whose initial- and final-state parts nearly cancel can be off by a larger one. A member with unlike atoms of an element gives the sort that its note names. Unless the quantity names an element, that atom can be of another element from one member to the next, as the one that binds comes first. Outside metals each face has its own zero, its vacuum level, so a change of binding energy between faces includes that of their potentials, and spectra wouldn't show it as it stands. Members can differ in their site and coverage, and their own records have the known errors."], "members": [{"member": "H2S", "note": "2p3/2 of S, bonded to 3 Ru of the surface", "r²SCAN": 161.43, "RPBE": 161.54, "PBEsol": 161.64}, {"member": "MeSH", "note": "2p3/2 of S in CH3S, bonded to C, and to 3 Ru of the surface; its sort is unchecked against measurements", "r²SCAN": 162.88, "RPBE": 162.92, "PBEsol": 163.0}, {"member": "BuSH", "note": "2p3/2 of S in C4H9S, bonded to C, and to 3 Ru of the surface; its sort is unchecked against measurements", "r²SCAN": 162.75, "RPBE": 162.8, "PBEsol": 162.88}, {"member": "HexSH", "note": "2p3/2 of S in C6H13S, bonded to C, and to 3 Ru of the surface; its sort is unchecked against measurements", "r²SCAN": 162.74, "RPBE": 162.79, "PBEsol": 162.87}, {"member": "PhSH", "note": "2p3/2 of S in C6H5S, bonded to C, and to 2 Ru of the surface; its sort is unchecked against measurements", "r²SCAN": 162.4, "RPBE": 162.45, "PBEsol": 162.53}], "agreement": {"margin": 0.1, "all methods": {"on_each_member's_sign": {"agree": 5, "disagree": 0}, "on_each_pair's_order": {"agree": 9, "disagree": 0, "too_close_to_tell": 1}}, "RPBE against r²SCAN": {"on_each_member's_sign": {"agree": 5, "disagree": 0}, "on_each_pair's_order": {"agree": 9, "disagree": 0, "too_close_to_tell": 1}, "mean_difference": 0.06, "mean_absolute_difference_as_percent_of_the_mean_size": 0.0, "mean_absolute_difference_in_changes_between_members_as_percent_of_their_mean_size": 4.3}, "PBEsol against r²SCAN": {"on_each_member's_sign": {"agree": 5, "disagree": 0}, "on_each_pair's_order": {"agree": 9, "disagree": 0, "too_close_to_tell": 1}, "mean_difference": 0.144, "mean_absolute_difference_as_percent_of_the_mean_size": 0.1, "mean_absolute_difference_in_changes_between_members_as_percent_of_their_mean_size": 5.5}}}, {"quantity": "shift of the named atom's line from the free molecule's, in eV", "methods_and_checks": ["Plane-wave PAW DFT in VASP 6.6.1, as the difference of total energies with and without a core hole, corrected on a surface for the hole's periodic images. Each functional takes the same structure, which r²SCAN+rVV10 in our DFT code relaxed, mostly from a learned potential's proposal. Each element's binding energies are tied to one measured line, so the functionals' agreement on their size shows little, and it's their changes between members that test them. The runs have a frozen core, and on our test molecules r²SCAN's 2p shifts of Al, Si, P and S were on average 6 to 7% larger than all-electron PySCF's, by up to 0.6 eV, and some metals' were off by as large a share or more. A small shift whose initial- and final-state parts nearly cancel can be off by a larger one. A member with unlike atoms of an element gives the sort that its note names. Unless the quantity names an element, that atom can be of another element from one member to the next, as the one that binds comes first. Outside metals each face has its own zero, its vacuum level, so a change of binding energy between faces includes that of their potentials, and spectra wouldn't show it as it stands. Members can differ in their site and coverage, and their own records have the known errors."], "members": [{"member": "H2S", "note": "2p3/2 of S, bonded to 3 Ru of the surface; counted from free H2S's S bonded to 2 H", "r²SCAN": -3.72, "RPBE": -3.8, "PBEsol": -3.39}, {"member": "MeSH", "note": "2p3/2 of S in CH3S, bonded to C, and to 3 Ru of the surface; counted from free MeSH's S bonded to H and C; its sort is unchecked against measurements", "r²SCAN": -1.53, "RPBE": -1.66, "PBEsol": -1.33}, {"member": "BuSH", "note": "2p3/2 of S in C4H9S, bonded to C, and to 3 Ru of the surface; counted from free BuSH's S bonded to H and C; its sort is unchecked against measurements", "r²SCAN": -1.24, "RPBE": -1.35, "PBEsol": -1.03}, {"member": "PhSH", "note": "2p3/2 of S in C6H5S, bonded to C, and to 2 Ru of the surface; counted from free PhSH's S bonded to H and C; its sort is unchecked against measurements", "r²SCAN": -1.96, "RPBE": -2.03, "PBEsol": -1.74}], "agreement": {"margin": 0.1, "all methods": {"on_each_member's_sign": {"agree": 4, "disagree": 0}, "on_each_pair's_order": {"agree": 6, "disagree": 0}}, "RPBE against r²SCAN": {"on_each_member's_sign": {"agree": 4, "disagree": 0}, "on_each_pair's_order": {"agree": 6, "disagree": 0}, "mean_difference": -0.0975, "mean_absolute_difference_as_percent_of_the_mean_size": 4.6, "mean_absolute_difference_in_changes_between_members_as_percent_of_their_mean_size": 2.7}, "PBEsol against r²SCAN": {"on_each_member's_sign": {"agree": 4, "disagree": 0}, "on_each_pair's_order": {"agree": 6, "disagree": 0}, "mean_difference": 0.24, "mean_absolute_difference_as_percent_of_the_mean_size": 11.4, "mean_absolute_difference_in_changes_between_members_as_percent_of_their_mean_size": 5.1}}}, {"quantity": "shift from the substrate's own line, of a surface atom that the species has changed, in eV", "methods_and_checks": ["Plane-wave PAW DFT in VASP 6.6.1, as the difference of total energies with and without a core hole, corrected on a surface for the hole's periodic images. Each functional takes the same structure, which r²SCAN+rVV10 in our DFT code relaxed, mostly from a learned potential's proposal. Each element's binding energies are tied to one measured line, so the functionals' agreement on their size shows little, and it's their changes between members that test them. The runs have a frozen core, and on our test molecules r²SCAN's 2p shifts of Al, Si, P and S were on average 6 to 7% larger than all-electron PySCF's, by up to 0.6 eV, and some metals' were off by as large a share or more. A small shift whose initial- and final-state parts nearly cancel can be off by a larger one. A member with unlike atoms of an element gives the sort that its note names. Unless the quantity names an element, that atom can be of another element from one member to the next, as the one that binds comes first. Outside metals each face has its own zero, its vacuum level, so a change of binding energy between faces includes that of their potentials, and spectra wouldn't show it as it stands. Members can differ in their site and coverage, and their own records have the known errors."], "members": [{"member": "H2S", "note": "3d5/2 of surface Ru bonded to 9 Ru, and to S of the species", "r²SCAN": -0.23, "RPBE": -0.23, "PBEsol": -0.23}, {"member": "MeSH", "note": "3d5/2 of surface Ru bonded to 9 Ru, and to S of the species; its sort is unchecked against measurements", "r²SCAN": -0.27, "RPBE": -0.27, "PBEsol": -0.26}, {"member": "BuSH", "note": "3d5/2 of surface Ru bonded to 9 Ru, and to S of the species; its sort is unchecked against measurements", "r²SCAN": -0.28, "RPBE": -0.27, "PBEsol": -0.26}, {"member": "HexSH", "note": "3d5/2 of surface Ru bonded to 9 Ru, and to S of the species; its sort is unchecked against measurements", "r²SCAN": -0.29, "RPBE": -0.28, "PBEsol": -0.26}, {"member": "PhSH", "note": "3d5/2 of surface Ru bonded to 9 Ru, and to 2 C of the species; its sort is unchecked against measurements", "r²SCAN": -0.26, "RPBE": -0.23, "PBEsol": -0.22}], "agreement": {"margin": 0.1, "all methods": {"on_each_member's_sign": {"agree": 5, "disagree": 0}, "on_each_pair's_order": {"agree": 0, "disagree": 0, "too_close_to_tell": 10}}, "RPBE against r²SCAN": {"on_each_member's_sign": {"agree": 5, "disagree": 0}, "on_each_pair's_order": {"agree": 0, "disagree": 0, "too_close_to_tell": 10}, "mean_difference": 0.01, "mean_absolute_difference_as_percent_of_the_mean_size": 3.8, "mean_absolute_difference_in_changes_between_members_as_percent_of_their_mean_size": null}, "PBEsol against r²SCAN": {"on_each_member's_sign": {"agree": 5, "disagree": 0}, "on_each_pair's_order": {"agree": 0, "disagree": 0, "too_close_to_tell": 10}, "mean_difference": 0.02, "mean_absolute_difference_as_percent_of_the_mean_size": 7.5, "mean_absolute_difference_in_changes_between_members_as_percent_of_their_mean_size": null}}}, {"quantity": "C 1s binding energy from the Fermi level, in eV", "methods_and_checks": ["Plane-wave PAW DFT in VASP 6.6.1, as the difference of total energies with and without a core hole, corrected on a surface for the hole's periodic images. Each functional takes the same structure, which r²SCAN+rVV10 in our DFT code relaxed, mostly from a learned potential's proposal. Each element's binding energies are tied to one measured line, so the functionals' agreement on their size shows little, and it's their changes between members that test them. The runs have a frozen core, and on our test molecules r²SCAN's 2p shifts of Al, Si, P and S were on average 6 to 7% larger than all-electron PySCF's, by up to 0.6 eV, and some metals' were off by as large a share or more. A small shift whose initial- and final-state parts nearly cancel can be off by a larger one. A member with unlike atoms of an element gives the sort that its note names. Unless the quantity names an element, that atom can be of another element from one member to the next, as the one that binds comes first. Outside metals each face has its own zero, its vacuum level, so a change of binding energy between faces includes that of their potentials, and spectra wouldn't show it as it stands. Members can differ in their site and coverage, and their own records have the known errors."], "members": [{"member": "MeSH", "note": "1s of C in CH3S, bonded to 3 H and S; its sort is unchecked against measurements", "r²SCAN": 284.88, "RPBE": 284.89, "PBEsol": 284.85}, {"member": "BuSH", "note": "1s of C in C4H9S, bonded to 2 H, C and S; its sort is unchecked against measurements", "r²SCAN": 284.87, "RPBE": 284.87, "PBEsol": 284.9}, {"member": "HexSH", "note": "1s of C in C6H13S, bonded to 2 H, C and S; its sort is unchecked against measurements", "r²SCAN": 284.87, "RPBE": 284.86, "PBEsol": 284.89}, {"member": "PhSH", "note": "1s of C in C6H5S, bonded to H and 2 C, and to Ru of the surface; the mean of 2 at 284.20 and 2 at 284.50 in r²SCAN; its sort is unchecked against measurements", "r²SCAN": 284.35, "RPBE": 284.34, "PBEsol": 284.44}], "agreement": {"margin": 0.1, "all methods": {"on_each_member's_sign": {"agree": 4, "disagree": 0}, "on_each_pair's_order": {"agree": 3, "disagree": 0, "too_close_to_tell": 3}}, "RPBE against r²SCAN": {"on_each_member's_sign": {"agree": 4, "disagree": 0}, "on_each_pair's_order": {"agree": 3, "disagree": 0, "too_close_to_tell": 3}, "mean_difference": -0.0025, "mean_absolute_difference_as_percent_of_the_mean_size": 0.0, "mean_absolute_difference_in_changes_between_members_as_percent_of_their_mean_size": 4.4}, "PBEsol against r²SCAN": {"on_each_member's_sign": {"agree": 4, "disagree": 0}, "on_each_pair's_order": {"agree": 3, "disagree": 0, "too_close_to_tell": 3}, "mean_difference": 0.0275, "mean_absolute_difference_as_percent_of_the_mean_size": 0.0, "mean_absolute_difference_in_changes_between_members_as_percent_of_their_mean_size": 23.3}}}]}